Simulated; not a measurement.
{"formula": "YAgSb2", "space_group": "P4/nmm", "property": "orbital make-up of the electronic states", "method": {"name": "r²SCAN, with Löwdin's projections of the states", "program": "our DFT code", "known_error": "In our tests on 61 crystals, our DFT code and VASP agreed within 0.05 eV on a centre and 1 point on a share nine times in ten, but another choice of orbitals often changes a share by 10 to 60% of itself, and typically moves a centre by 0.1 eV, or by 0.3 for an early metal's d and 0.7 for a metal's p."}, "notes": ["Our DFT code projects the states on free atoms' orbitals, made orthogonal by Löwdin's method, and our own script averages over energy, so counts and shares are approximate.", "A shell's centre is the mean energy of the middle 80% of its filled states, over all its element's atoms, and its marks are the means around their 10% and 90% points. Its count includes its share of the bonds, so a formally empty shell has one too.", "Energies are from the Fermi level, and states are counted down to −12 eV, or −17 for Y 4d, Sb 5s and Sb 5p. A shell may have gaps between its marks, so its centre is a mean and needn't be a level. Weight in a distant band can pull a mark far out, and the centre too.", "Densities of states are of both spins, and are converged to about 5%, except beside narrow peaks and in dips. Those at the Fermi level are averaged over about 0.1 eV, so beside a steep edge they take in its tail.", "The rest of the states lies in shells that aren't named, such as most elements' outer s, or in no orbital, as between the atoms. Most metals' empty p shells aren't projected on, so their neighbours' counts and shares take in part of that weight.", "The d shell of Y is wide enough to take in part of the neighbours' states, so its weight in the filled states and at the Fermi level can be too high.", "These states are calculated without spin–orbit coupling, which would split Sb 5p."], "values": {"filled_shells": {"Y 4d": {"electrons_per_atom": 2.2, "centre_eV": -2.53, "lower_mark_eV": null, "upper_mark_eV": -0.6}, "Ag 4d": {"electrons_per_atom": 9.8, "centre_eV": -4.83, "lower_mark_eV": -5.6, "upper_mark_eV": -3.5}, "Sb 5s": {"electrons_per_atom": 1.6, "centre_eV": -9.38, "lower_mark_eV": -11.2, "upper_mark_eV": -4.7}, "Sb 5p": {"electrons_per_atom": 3.7, "centre_eV": -2.83, "lower_mark_eV": -6.0, "upper_mark_eV": -0.7}}, "states_at_the_fermi_level_per_eV_per_atom": 0.27, "mean_states_per_eV_per_atom_in_ranges_from_the_fermi_level": {"−1.5 to 0 eV": 0.52, "−0.3 to 0 eV": 0.33, "0 to 0.3 eV": 0.19, "0 to 1.5 eV": 0.19}, "shares_at_the_fermi_level_percent": {"Sb 5p": 66, "Y 4d": 20, "Ag 4d": 5, "Sb 5s": 5, "the rest": 5}, "states_at_the_fermi_level_per_eV_per_atom_of_its_element": {"Y 4d": 0.21, "Ag 4d": 0.055, "Sb 5s": 0.026, "Sb 5p": 0.35}}, "structure": {"origin_choice": 2, "cell": {"a": 4.289, "c": 10.706}, "sites": [["Y", "2c", 0.25, 0.25, 0.2676], ["Ag", "2a", 0.75, 0.25, 0], ["Sb", "2b", 0.75, 0.25, 0.5], ["Sb", "2c", 0.25, 0.25, 0.8197]], "relaxed_in": "r²SCAN", "starting_structure": "a calculated one from the Materials Project"}, "ground_state": {"method": "r²SCAN", "program": "our DFT code", "energy_above_hull_meV_per_atom": 0, "magnetic_order": "none"}, "notes_on_the_results": {"notes": ["Part of Y 4d lies far down, among the s bands, which pull its lower mark down to −8.0 eV, so that isn't given as a value.", "Within 1.5 eV of the Fermi level the density of states, per eV and atom and averaged over about 0.1 eV, is highest (0.72) at −1.30 eV. Within 1.5 eV of the Fermi level it is lowest (0.12) at +0.55 eV."]}, "run_times": {"this_property": ["Our DFT code, r²SCAN single point with density of states (8 atoms, 256 k-points, 1,350-point k-mesh for the density of states): 11 s on 16 vCPUs (AMD EPYC)."]}}